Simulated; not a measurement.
{"step": "CH3Br* → CH3* + Br*", "face": "Mo(110)", "about": "Part of a network of reactions for the thermal atomic layer deposition of Mo on itself. The slab was cut from the crystal at rev-vdW-DF2's lattice (a = 3.149 Å), and is 6.7 Å thick, with its lowest 50% of atoms held. In rev-vdW-DF2's tests of this slab with Cl, CO and an adatom, a finer k-mesh than the energies' moved an energy of adsorption by up to 0.03 eV (1.5%), a wider cell (where the site was the same) by 0.02 eV (0.8%), and more held layers by 0.02 eV (0.9%), where the percentages are of those energies' mean size. ", "method": "Plane-wave PAW DFT in our DFT code. rev-vdW-DF2 made the structures and vibrations, from starts that learned potentials proposed, and r²SCAN+rVV10, optB88-vdW and RPBE are single points on those structures. optB88-vdW is close kin to rev-vdW-DF2, so their agreement shows little, and RPBE has no dispersion, so it binds large fragments too weakly. A star marks what is adsorbed. Each fragment is alone in its cell on a clean face, where a film that grows is crowded and rough. Energies are electronic, with no zero-point energy unless they say so. The slab is Mo64, with its lowest 32 atoms held, in a cell of 1.12 nm² by 25 Å, with a dipole correction. Its k-mesh is 2×2 shifted for structures and 3×3 for energies, which are extrapolated from a Gaussian smearing of 0.2 eV. Each energy had a search for lower electronic states. rev-vdW-DF2's also tested for a magnet, and the other methods have spin only where it found one. Wavenumbers are with the slab held still, so by the reduced mass the stretch of a bond to one of its atoms is too low, by up to about half where that atom is much the lighter. Reactants and products are each at their lowest found, and apart, from runs that aren't among those timed here. Free molecules and solids were relaxed in rev-vdW-DF2 too, in cells and meshes of their own, and each method has one cutoff for them and the slab. Atoms count as bonded within 1.22 times the sum of their covalent radii plus 0.1 Å, and hollows of different stacking aren't told apart.", "search": "The learned potential PET-MAD began 18 scans and 40 guesses with the bonds half made, and refined the lowest, which it also tried at 24 other places. Another learned potential climbed from 32 copies of the lowest tops. DFT tried 1 of the lowest paths, and a lower one may exist. Moves between sites and conformers are taken to be faster than the step. One calculator jumped between all these structures, which is the likely cause of any warning on its trajectory's energy.", "known_errors": ["Against 15 barriers of small molecules on Ru, Rh, Ir and NiAl, derived from measurements (three are those of functionals that match molecular beams, one of them RPBE), the mean absolute error was 0.41 eV (46% of the mean size) in rev-vdW-DF2, 0.50 (55%) in r²SCAN+rVV10, 0.35 (39%) in optB88-vdW and 0.16 (18%) in RPBE. On average rev-vdW-DF2 put the 7 from the gas 0.56 eV (77%) too low, the 5 splittings on the surface 0.29 eV (31%) too low and the 3 recombinations 0.28 eV (22%) too high. In rev-vdW-DF2, 29 differences between them of over 0.2 eV (0.87 on average) were 58% off, and 86% had the right sign. So rev-vdW-DF2 missed our pass mark (0.2 eV and 25%, with differences under 50% off and 85% right in sign). RPBE met it. Trends between faces are barely tested. No measured case had a halogen, a precursor or a large ligand, or was on Mo or a silicide.", "A random 162 steps were searched again on PET-MAD alone, about three times as hard and from another seed. In rev-vdW-DF2 its top was over 0.1 eV lower (about 14% of a typical barrier) in 24, and that much higher in 11. Only 10 of the lower ones were converged saddles that lead to the products, and those were at most 0.5 eV lower.", "As a test of the program alone, VASP made r²SCAN+rVV10 single points on the same structures for 1099 steps of smaller fragments without spin. Its barriers differed from our DFT code's by a mean 0.004 eV (0.6% of their mean size), and by at most 0.03."], "outcome": "The top is a saddle that was converged on DFT's forces, with a negative curvature along its mode. DFT relaxations from its two sides gave the structures before and after it. Those could stop at 0.05 eV/Å, so either may be a shelf and no true minimum.", "top_above_the_reactants_eV": {"r²SCAN+rVV10": 0.38, "optB88-vdW": 0.32, "RPBE": 0.46}, "top_above_the_free_molecule_eV": {"r²SCAN+rVV10": -0.64, "optB88-vdW": -0.61, "RPBE": 0.23, "signs": "differ, but only by RPBE's"}, "reaction_energy_eV": {"rev-vdW-DF2": -2.43, "r²SCAN+rVV10": -2.67, "optB88-vdW": -2.36, "RPBE": -2.13, "range": "0.54 eV, 23% of their mean size (0.31 eV without RPBE)", "signs": "agree"}, "rates": {"about": "By transition-state theory, at kT/h over the highest in free energy of the top and the two sides, with no tunnelling, diffusion or count of equivalent paths. Where two fragments meet, a constant is per site, and is to be multiplied by both coverages. The adsorbate's atoms vibrate harmonically on a rigid slab, with imaginary modes and those under 50 cm⁻¹ raised to that, which understates the entropy of what is loosely bound.", "°C": [200, 300, 400], "forward": {"rev-vdW-DF2_zero_point_change_to_the_top_eV": -0.08, "rev-vdW-DF2_prefactor_over_the_top_at_300_°C_per_s": "4.3e+12", "log10_rate_constant_per_s": {"rev-vdW-DF2": [9.8, 10.4, 10.8], "r²SCAN+rVV10": [9.4, 10.0, 10.5], "optB88-vdW": [10.1, 10.6, 10.9], "RPBE": [8.5, 9.3, 9.8], "range": [1.6, 1.3, 1.1], "range_without_RPBE": [0.7, 0.6, 0.4]}}, "backward": {"rev-vdW-DF2_zero_point_change_to_the_top_eV": -0.02, "rev-vdW-DF2_prefactor_over_the_top_at_300_°C_per_s": "8.3e+13", "log10_rate_constant_per_s": {"rev-vdW-DF2": [-15.5, -10.3, -6.6], "r²SCAN+rVV10": [-18.5, -12.8, -8.8], "optB88-vdW": [-14.5, -9.5, -5.9], "RPBE": [-13.6, -8.7, -5.3], "range": [4.9, 4.1, 3.5], "range_without_RPBE": [4.0, 3.3, 2.9]}}, "from_the_gas": {"about": "Of an ideal gas that is trapped at every collision, and then either leaves or takes this step, on 15 sites a nm².", "collisions_per_site_and_s_at_10_Pa": [8300.0, 7500.0, 6900.0], "log10_chance_per_collision": {"rev-vdW-DF2": [0.0, 0.0, 0.0], "r²SCAN+rVV10": [0.0, 0.0, 0.0], "optB88-vdW": [0.0, 0.0, 0.0], "RPBE": [-4.7, -4.2, -3.8], "range": [4.7, 4.2, 3.8], "range_without_RPBE": [0.0, 0.0, 0.0]}}}, "in_rev-vdW-DF2": {"apart": {"CH3Br*": "Br to 2 Mo", "Br*": "Br to 3 Mo", "CH3*": "C to 3 Mo"}, "along_the_path": {"before": {"eV_against_the_top_on_the_structures_mesh": -0.32, "parting_C1–Br5_Å": 2.07, "bonded": "Br to 2 Mo"}, "top": {"eV_against_the_top_on_the_structures_mesh": 0.0, "parting_C1–Br5_Å": 2.53, "bonded": "Br to 3 Mo"}, "after": {"eV_against_the_top_on_the_structures_mesh": -2.85, "parting_C1–Br5_Å": 4.37, "bonded": "C to 3 Mo; Br to 3 Mo"}}, "at_the_top": {"bonds_to_the_slab_Å": {"Br5–Mo(s)": [2.63, 2.64, 3.15]}, "own_bonds_Å": {"C1–H2": 1.1, "C1–H3": 1.09, "C1–H4": 1.09}, "bader_charge_e": -0.45, "bader_charges_e": {"C1": -0.15, "H2": -0.0, "H3": 0.05, "H4": 0.03, "Br5": -0.38}, "work_function_eV": {"clean": 4.84, "with_it": 4.52}, "d_band_centre_of_the_bonded_atoms_when_clean_eV": -0.21, "largest_move_of_a_slab_atom_Å": 0.09, "wavenumbers_cm-1": "267i 46 70 92 155 161 217 420 577 792 1320 1375 2883 3064 3140", "structure_Å": "C1 0.00 0.00 2.99; H2 -0.86 -0.11 2.32; H3 -0.19 -0.30 4.02; H4 1.01 -0.14 2.60; Br5 0.06 2.41 2.21; Mo(s) 0.50 4.60 0.00; Mo(s) 1.48 1.95 0.04; Mo(s) -1.36 2.05 0.03"}}, "notes": ["No barrier was sought between the gas and its adsorbed state."], "run_times": ["a search for a fragment's poses with the learned potential PET-MAD (69 atoms): 142 s on 16 vCPUs (AMD EPYC).", "a search for a step's saddles with the learned potential PET-MAD (69 atoms): 796 s on 16 vCPUs (AMD EPYC).", "rev-vdW-DF2 search for a saddle and its ends in our DFT code, with the learned potential PET-MAD choosing the steps, 2 runs (69 atoms): 209 to 625 s each on 16 vCPUs (AMD EPYC).", "rev-vdW-DF2 relaxation of a slab in our DFT code (64 atoms): 29 s on 16 vCPUs (AMD EPYC).", "rev-vdW-DF2 single point on a slab in our DFT code, with a search for lower electronic states, 3 runs (64 to 69 atoms): 20 to 605 s each on 16 vCPUs (AMD EPYC).", "r²SCAN+rVV10 single point on a slab in our DFT code, with a search for lower electronic states, 2 runs (64 to 69 atoms): 166 to 173 s each on 16 vCPUs (AMD EPYC).", "optB88-vdW single point on a slab in our DFT code, with a search for lower electronic states, 2 runs (64 to 69 atoms): 41 to 53 s each on 16 vCPUs (AMD EPYC).", "RPBE single point on a slab in our DFT code, with a search for lower electronic states, 2 runs (64 to 69 atoms): 45 to 68 s each on 16 vCPUs (AMD EPYC).", "searches for saddles and their ends with a learned potential, and not DFT (69 atoms): 15 s on one shared H100.", "rev-vdW-DF2 force constants of an adsorbate by finite differences in our DFT code (69 atoms): 541 s on 16 vCPUs (AMD EPYC)."]}